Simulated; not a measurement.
{"series": "Permittivity and gap: perovskite SrHfO₃, as a (001) film under biaxial strain", "what_changes": "the strain", "about": "These values are gathered from the members' own records, and the series may have further members that aren't given here. A pair of members is compared in the methods that have both. The methods disagree on it if two put it in opposite orders, each by more than any stated margin, and it's otherwise too close to tell if one is within that margin. Signs are counted likewise. A percentage is null where the mean size is within the margin. Agreement between methods doesn't show that they're right.", "quantities": [{"quantity": "1000 over the static permittivity normal to the film", "methods_and_checks": ["DFT in VASP at 0 K, in small ordered cells, from structures that the learned potential PET-MAD proposed. Each functional has its own relaxations. A ferroelectric cell's permittivity is that of one frozen domain. So a dopant or strain that makes it more polar can lower it here, and yet raise it at room temperature, by bringing the Curie point nearer. No such permittivity has a check against measurements. Of the checks against measurements that bear on such cells, r²SCAN+rVV10 passed 2 and missed 1, as the members' records say."], "members": [{"member": "−3%", "note": "Its own record lists a doubt.", "r²SCAN+rVV10": 36.0, "PBEsol": 32.6, "LDA": 34.9}, {"member": "−2%", "r²SCAN+rVV10": 30.6, "PBEsol": 28.3, "LDA": 30.5}, {"member": "−1%", "r²SCAN+rVV10": 34.6, "PBEsol": 31.9, "LDA": 34.3}, {"member": "0%", "r²SCAN+rVV10": 36.8, "PBEsol": 34.1, "LDA": 36.7}, {"member": "+1%", "r²SCAN+rVV10": 37.4, "PBEsol": 33.8, "LDA": 36.2}, {"member": "+2%", "r²SCAN+rVV10": 38.8, "PBEsol": 35.4, "LDA": 38.2}, {"member": "+3%", "r²SCAN+rVV10": 39.4, "PBEsol": 36.0, "LDA": 39.2}], "agreement": {"margin": 0.5, "all methods": {"on_each_member's_sign": {"agree": 7, "disagree": 0}, "on_each_pair's_order": {"agree": 20, "disagree": 0, "too_close_to_tell": 1}}, "PBEsol against r²SCAN+rVV10": {"on_each_member's_sign": {"agree": 7, "disagree": 0}, "on_each_pair's_order": {"agree": 20, "disagree": 0, "too_close_to_tell": 1}, "mean_difference": -3.07, "mean_absolute_difference_as_percent_of_the_mean_size": 8.5, "mean_absolute_difference_in_changes_between_members_as_percent_of_their_mean_size": 16.6}, "LDA against r²SCAN+rVV10": {"on_each_member's_sign": {"agree": 7, "disagree": 0}, "on_each_pair's_order": {"agree": 20, "disagree": 0, "too_close_to_tell": 1}, "mean_difference": -0.514, "mean_absolute_difference_as_percent_of_the_mean_size": 1.4, "mean_absolute_difference_in_changes_between_members_as_percent_of_their_mean_size": 15.7}}}, {"quantity": "1000 over the mean static permittivity", "methods_and_checks": ["DFT in VASP at 0 K, in small ordered cells, from structures that the learned potential PET-MAD proposed. Each functional has its own relaxations. A ferroelectric cell's permittivity is that of one frozen domain. So a dopant or strain that makes it more polar can lower it here, and yet raise it at room temperature, by bringing the Curie point nearer. No such permittivity has a check against measurements. Of the checks against measurements that bear on such cells, r²SCAN+rVV10 passed 2 and missed 1, as the members' records say."], "members": [{"member": "−3%", "note": "Its own record lists a doubt.", "r²SCAN+rVV10": 40.4, "PBEsol": 36.2, "LDA": 38.0}, {"member": "−2%", "r²SCAN+rVV10": 37.5, "PBEsol": 35.4, "LDA": 37.7}, {"member": "−1%", "r²SCAN+rVV10": 38.2, "PBEsol": 35.3, "LDA": 37.7}, {"member": "0%", "r²SCAN+rVV10": 36.2, "PBEsol": 33.2, "LDA": 35.5}, {"member": "+1%", "r²SCAN+rVV10": 33.8, "PBEsol": 30.9, "LDA": 33.8}, {"member": "+2%", "r²SCAN+rVV10": 29.2, "PBEsol": 26.6, "LDA": 29.9}, {"member": "+3%", "r²SCAN+rVV10": 22.1, "PBEsol": 19.9, "LDA": 23.7}], "agreement": {"margin": 0.5, "all methods": {"on_each_member's_sign": {"agree": 7, "disagree": 0}, "on_each_pair's_order": {"agree": 18, "disagree": 0, "too_close_to_tell": 3}}, "PBEsol against r²SCAN+rVV10": {"on_each_member's_sign": {"agree": 7, "disagree": 0}, "on_each_pair's_order": {"agree": 20, "disagree": 0, "too_close_to_tell": 1}, "mean_difference": -2.84, "mean_absolute_difference_as_percent_of_the_mean_size": 8.4, "mean_absolute_difference_in_changes_between_members_as_percent_of_their_mean_size": 10.7}, "LDA against r²SCAN+rVV10": {"on_each_member's_sign": {"agree": 7, "disagree": 0}, "on_each_pair's_order": {"agree": 18, "disagree": 0, "too_close_to_tell": 3}, "mean_difference": -0.157, "mean_absolute_difference_as_percent_of_the_mean_size": 2.6, "mean_absolute_difference_in_changes_between_members_as_percent_of_their_mean_size": 20.2}}}, {"quantity": "the permittivity between fields of ±1 MV/cm normal to the film", "methods_and_checks": ["DFT in VASP at 0 K, in small ordered cells, from structures that the learned potential PET-MAD proposed. Each functional has its own relaxations. For such cells it has no check against measurements."], "members": [{"member": "−3%", "note": "Its own record lists a doubt.", "r²SCAN+rVV10": 27.6, "PBEsol": 30.8, "LDA": 28.6}, {"member": "−2%", "r²SCAN+rVV10": 32.4, "PBEsol": 35.4, "LDA": 32.8}, {"member": "−1%", "r²SCAN+rVV10": 28.8, "PBEsol": 31.4, "LDA": 29.3}, {"member": "0%", "r²SCAN+rVV10": 27.3, "PBEsol": 29.3, "LDA": 27.3}, {"member": "+1%", "r²SCAN+rVV10": 26.7, "PBEsol": 29.6, "LDA": 27.6}, {"member": "+2%", "r²SCAN+rVV10": 25.8, "PBEsol": 28.3, "LDA": 26.2}, {"member": "+3%", "r²SCAN+rVV10": 25.3, "PBEsol": 27.8, "LDA": 25.5}], "agreement": {"margin": 1.0, "all methods": {"on_each_member's_sign": {"agree": 7, "disagree": 0}, "on_each_pair's_order": {"agree": 14, "disagree": 0, "too_close_to_tell": 7}}, "PBEsol against r²SCAN+rVV10": {"on_each_member's_sign": {"agree": 7, "disagree": 0}, "on_each_pair's_order": {"agree": 14, "disagree": 0, "too_close_to_tell": 7}, "mean_difference": 2.67, "mean_absolute_difference_as_percent_of_the_mean_size": 9.6, "mean_absolute_difference_in_changes_between_members_as_percent_of_their_mean_size": 17.7}, "LDA against r²SCAN+rVV10": {"on_each_member's_sign": {"agree": 7, "disagree": 0}, "on_each_pair's_order": {"agree": 15, "disagree": 0, "too_close_to_tell": 6}, "mean_difference": 0.486, "mean_absolute_difference_as_percent_of_the_mean_size": 1.8, "mean_absolute_difference_in_changes_between_members_as_percent_of_their_mean_size": 16.0}}}, {"quantity": "the gap, in eV", "methods_and_checks": ["DFT in VASP at 0 K, in small ordered cells, from structures that the learned potential PET-MAD proposed. Each functional has its own relaxations, but for the hybrids and any G₀W₀, which are on the r²SCAN+rVV10 structures. Of the checks against measurements that bear on such cells, HSE06 passed 1 and missed none, as the members' records say."], "members": [{"member": "−3%", "note": "Its own record lists a doubt.", "r²SCAN+rVV10": 4.67, "PBEsol": 4.04, "LDA": 3.99, "HSE06": 5.77, "dielectric-dependent hybrid": 6.28}, {"member": "−2%", "r²SCAN+rVV10": 4.8, "PBEsol": 4.19, "LDA": 4.15, "HSE06": 5.89, "dielectric-dependent hybrid": 6.41}, {"member": "−1%", "r²SCAN+rVV10": 4.8, "PBEsol": 4.19, "LDA": 4.15, "HSE06": 5.89, "dielectric-dependent hybrid": 6.41}, {"member": "0%", "r²SCAN+rVV10": 4.77, "PBEsol": 4.18, "LDA": 4.13, "HSE06": 5.85, "dielectric-dependent hybrid": 6.38}, {"member": "+1%", "r²SCAN+rVV10": 4.73, "PBEsol": 4.16, "LDA": 4.13, "HSE06": 5.82, "dielectric-dependent hybrid": 6.34}, {"member": "+2%", "r²SCAN+rVV10": 4.61, "PBEsol": 4.03, "LDA": 4.0, "HSE06": 5.69, "dielectric-dependent hybrid": 6.21}, {"member": "+3%", "r²SCAN+rVV10": 4.49, "PBEsol": 3.91, "LDA": 3.88, "HSE06": 5.56, "dielectric-dependent hybrid": 6.09}], "agreement": {"margin": 0.02, "all methods": {"on_each_member's_sign": {"agree": 7, "disagree": 0}, "on_each_pair's_order": {"agree": 14, "disagree": 0, "too_close_to_tell": 7}}, "PBEsol against r²SCAN+rVV10": {"on_each_member's_sign": {"agree": 7, "disagree": 0}, "on_each_pair's_order": {"agree": 16, "disagree": 0, "too_close_to_tell": 5}, "mean_difference": -0.596, "mean_absolute_difference_as_percent_of_the_mean_size": 12.7, "mean_absolute_difference_in_changes_between_members_as_percent_of_their_mean_size": 19.1}, "LDA against r²SCAN+rVV10": {"on_each_member's_sign": {"agree": 7, "disagree": 0}, "on_each_pair's_order": {"agree": 14, "disagree": 0, "too_close_to_tell": 7}, "mean_difference": -0.634, "mean_absolute_difference_as_percent_of_the_mean_size": 13.5, "mean_absolute_difference_in_changes_between_members_as_percent_of_their_mean_size": 25.5}, "HSE06 against r²SCAN+rVV10": {"on_each_member's_sign": {"agree": 7, "disagree": 0}, "on_each_pair's_order": {"agree": 20, "disagree": 0, "too_close_to_tell": 1}, "mean_difference": 1.09, "mean_absolute_difference_as_percent_of_the_mean_size": 23.1, "mean_absolute_difference_in_changes_between_members_as_percent_of_their_mean_size": 8.5}, "dielectric-dependent hybrid against r²SCAN+rVV10": {"on_each_member's_sign": {"agree": 7, "disagree": 0}, "on_each_pair's_order": {"agree": 20, "disagree": 0, "too_close_to_tell": 1}, "mean_difference": 1.61, "mean_absolute_difference_as_percent_of_the_mean_size": 34.2, "mean_absolute_difference_in_changes_between_members_as_percent_of_their_mean_size": 3.5}}}]}